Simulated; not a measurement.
{"formula": "C16H17BrClNO2", "space_group": "P-1", "property": "electric field gradients and quadrupole couplings", "method": {"name": "r²SCAN+rVV10", "program": "dft", "known_error": "In our tests on 74 crystals, 83 quadrupole couplings of various elements lay typically 10% from the measured ones, and within 25% four times in five, though small ones can be far off."}, "notes": ["The gradients are for atoms at rest. Vzz is the tensor's principal value of largest size. A coupling is the size of eQVzz/h, for the isotope's tabulated quadrupole moment Q (Stone, IAEA, INDC(NDS)-0833, 2021). A site's number counts its element's sites in the structure's order.", "Our tests had no ²H, and no ¹⁴N in a molecule. Where water or a CH₃, NH₃ or NH₄ group turns, a measured coupling is an average, and can be far smaller.", "The remaining notes are on the crystal's structure and ground state.", "In a crystal of molecules, the gap in r²SCAN+rVV10 was typically 35 to 45% narrower than by G₀W₀ in our tests."], "caution": "Some of these results are doubtful; see the notes after them.", "structure": {"cell": {"a": 6.313, "b": 11.227, "c": 11.265, "alpha": 78.43, "beta": 75.71, "gamma": 85.66}, "sites": [["C", "2i", -0.0111, 0.2411, 0.2032], ["C", "2i", 0.0589, 0.2052, 0.9213], ["C", "2i", 0.0664, 0.1286, 0.1948], ["C", "2i", 0.0755, 0.3487, 0.1049], ["C", "2i", 0.187, 0.3486, 0.502], ["C", "2i", 0.2378, 0.093, 0.0887], ["C", "2i", 0.2591, 0.1974, 0.9771], ["C", "2i", 0.2897, 0.315, 0.0211], ["C", "2i", 0.2751, 0.2535, 0.4408], ["C", "2i", 0.2943, 0.3866, 0.5811], ["C", "2i", 0.3788, 0.4003, 0.8964], ["C", "2i", 0.3987, 0.6296, 0.3109], ["C", "2i", 0.4203, 0.7643, 0.4626], ["C", "2i", 0.4651, 0.1984, 0.8707], ["C", "2i", 0.471, 0.1969, 0.4589], ["C", "2i", 0.4921, 0.3306, 0.5991], ["H", "2i", 0.0459, 0.6133, 0.9477], ["H", "2i", 0.0622, 0.1256, 0.879], ["H", "2i", 0.0949, 0.7919, 0.0088], ["H", "2i", 0.062, 0.2854, 0.8478], ["H", "2i", 0.0358, 0.3939, 0.4859], ["H", "2i", 0.1407, 0.7407, 0.7189], ["H", "2i", 0.1915, 0.0101, 0.0657], ["H", "2i", 0.1931, 0.2249, 0.3777], ["H", "2i", 0.2264, 0.4607, 0.6291], ["H", "2i", 0.2295, 0.6648, 0.3236], ["H", "2i", 0.2669, 0.8087, 0.4487], ["H", "2i", 0.3929, 0.0735, 0.1169], ["H", "2i", 0.3979, 0.5306, 0.3244], ["H", "2i", 0.3897, 0.8361, 0.0953], ["H", "2i", 0.4465, 0.1479, 0.8006], ["H", "2i", 0.4603, 0.8774, 0.5882], ["H", "2i", 0.5026, 0.3666, 0.1015], ["O", "2i", 0.365, 0.5118, 0.8735], ["O", "2i", 0.4601, 0.2905, 0.0848], ["N", "2i", 0.4846, 0.3277, 0.8172], ["Br", "2i", 0.0446, 1.0036, 0.6734], ["Cl", "2i", 0.113, 0.4708, 0.1814]], "relaxed_in": "r²SCAN+rVV10", "starting_structure": "a measured one from the Crystallography Open Database"}, "values": {"sites": {"C1": {"Vzz_1e21_V_per_m2": 1.79, "asymmetry": 0.86}, "C2": {"Vzz_1e21_V_per_m2": 0.98, "asymmetry": 0.12}, "C3": {"Vzz_1e21_V_per_m2": -3.35, "asymmetry": 0.82}, "C4": {"Vzz_1e21_V_per_m2": 4.6, "asymmetry": 0.33}, "C5": {"Vzz_1e21_V_per_m2": 2.94, "asymmetry": 0.2}, "C6": {"Vzz_1e21_V_per_m2": 0.95, "asymmetry": 0.63}, "C7": {"Vzz_1e21_V_per_m2": -0.3, "asymmetry": 0.74}, "C8": {"Vzz_1e21_V_per_m2": 2.81, "asymmetry": 0.24}, "C9": {"Vzz_1e21_V_per_m2": 3.17, "asymmetry": 0.05}, "C10": {"Vzz_1e21_V_per_m2": 2.89, "asymmetry": 0.13}, "C11": {"Vzz_1e21_V_per_m2": 3.29, "asymmetry": 0.52}, "C12": {"Vzz_1e21_V_per_m2": 3.04, "asymmetry": 0.48}, "C13": {"Vzz_1e21_V_per_m2": 2.87, "asymmetry": 0.19}, "C14": {"Vzz_1e21_V_per_m2": 2.81, "asymmetry": 0.29}, "C15": {"Vzz_1e21_V_per_m2": 3.11, "asymmetry": 0.1}, "C16": {"Vzz_1e21_V_per_m2": 2.59, "asymmetry": 0.47}, "H1": {"Vzz_1e21_V_per_m2": 2.58, "asymmetry": 0.05, "isotope": "2H", "quadrupole_coupling_size_MHz": 0.178, "highest_NQR_line_MHz": 0.136}, "H2": {"Vzz_1e21_V_per_m2": 2.79, "asymmetry": 0.04, "isotope": "2H", "quadrupole_coupling_size_MHz": 0.193, "highest_NQR_line_MHz": 0.146}, "H3": {"Vzz_1e21_V_per_m2": 2.74, "asymmetry": 0.04, "isotope": "2H", "quadrupole_coupling_size_MHz": 0.189, "highest_NQR_line_MHz": 0.144}, "H4": {"Vzz_1e21_V_per_m2": 2.77, "asymmetry": 0.04, "isotope": "2H", "quadrupole_coupling_size_MHz": 0.191, "highest_NQR_line_MHz": 0.146}, "H5": {"Vzz_1e21_V_per_m2": 2.88, "asymmetry": 0.05, "isotope": "2H", "quadrupole_coupling_size_MHz": 0.199, "highest_NQR_line_MHz": 0.152}, "H6": {"Vzz_1e21_V_per_m2": 2.84, "asymmetry": 0.07, "isotope": "2H", "quadrupole_coupling_size_MHz": 0.196, "highest_NQR_line_MHz": 0.151}, "H7": {"Vzz_1e21_V_per_m2": 2.74, "asymmetry": 0.03, "isotope": "2H", "quadrupole_coupling_size_MHz": 0.189, "highest_NQR_line_MHz": 0.143}, "H8": {"Vzz_1e21_V_per_m2": 2.87, "asymmetry": 0.06, "isotope": "2H", "quadrupole_coupling_size_MHz": 0.198, "highest_NQR_line_MHz": 0.152}, "H9": {"Vzz_1e21_V_per_m2": 2.8, "asymmetry": 0.07, "isotope": "2H", "quadrupole_coupling_size_MHz": 0.194, "highest_NQR_line_MHz": 0.149}, "H10": {"Vzz_1e21_V_per_m2": 2.65, "asymmetry": 0.05, "isotope": "2H", "quadrupole_coupling_size_MHz": 0.183, "highest_NQR_line_MHz": 0.14}, "H11": {"Vzz_1e21_V_per_m2": 2.83, "asymmetry": 0.07, "isotope": "2H", "quadrupole_coupling_size_MHz": 0.196, "highest_NQR_line_MHz": 0.15}, "H12": {"Vzz_1e21_V_per_m2": 2.71, "asymmetry": 0.04, "isotope": "2H", "quadrupole_coupling_size_MHz": 0.188, "highest_NQR_line_MHz": 0.142}, "H13": {"Vzz_1e21_V_per_m2": 2.64, "asymmetry": 0.04, "isotope": "2H", "quadrupole_coupling_size_MHz": 0.183, "highest_NQR_line_MHz": 0.139}, "H14": {"Vzz_1e21_V_per_m2": 2.71, "asymmetry": 0.06, "isotope": "2H", "quadrupole_coupling_size_MHz": 0.187, "highest_NQR_line_MHz": 0.143}, "H15": {"Vzz_1e21_V_per_m2": 2.67, "asymmetry": 0.05, "isotope": "2H", "quadrupole_coupling_size_MHz": 0.184, "highest_NQR_line_MHz": 0.14}, "H16": {"Vzz_1e21_V_per_m2": 2.86, "asymmetry": 0.05, "isotope": "2H", "quadrupole_coupling_size_MHz": 0.198, "highest_NQR_line_MHz": 0.151}, "H17": {"Vzz_1e21_V_per_m2": 3.43, "asymmetry": 0.17, "isotope": "2H", "quadrupole_coupling_size_MHz": 0.237, "highest_NQR_line_MHz": 0.188}, "O1": {"Vzz_1e21_V_per_m2": -14.0, "asymmetry": 0.41, "isotope": "17O", "quadrupole_coupling_size_MHz": 8.64, "highest_NQR_line_MHz": 2.51}, "O2": {"Vzz_1e21_V_per_m2": 16.6, "asymmetry": 1.0, "isotope": "17O", "quadrupole_coupling_size_MHz": 10.3, "highest_NQR_line_MHz": 2.72}, "N": {"Vzz_1e21_V_per_m2": -8.42, "asymmetry": 0.11, "isotope": "14N", "quadrupole_coupling_size_MHz": 4.16, "highest_NQR_line_MHz": 3.23}, "Br": {"Vzz_1e21_V_per_m2": 71.7, "asymmetry": 0.11, "isotope": "79Br", "quadrupole_coupling_size_MHz": 535, "highest_NQR_line_MHz": 268}, "Cl": {"Vzz_1e21_V_per_m2": 35.3, "asymmetry": 0.06, "Vzz_axis": "towards a neighbouring C", "isotope": "35Cl", "quadrupole_coupling_size_MHz": 69.6, "highest_NQR_line_MHz": 34.8}}}, "ground_state": {"method": "r²SCAN+rVV10", "program": "dft", "energy_above_hull_meV_per_atom": 220, "magnetic_order": "none"}, "notes_on_the_results": {"notes": ["By Löwdin's projections, Cl's p orbital along the axis of Vzz holds 1.30 electrons, and the two across it 1.96 each on average. These counts move charge from anions to cations, so they compare only between sites with like neighbours, and to about 0.03 electron. In our tests such counts followed large changes of a gradient, but not always those of about 10%.", "Where the asymmetry is near 1, Vzz's sign and axis say little.", "The remaining notes are on the crystal's structure and ground state.", "Its volume ends 7% smaller than in the measured structure from which it began. The calculation leaves out thermal and zero-point expansion."]}, "run_times": {"this_property": ["r²SCAN+rVV10 single point with electric field gradients (76 atoms, 60 k-points): 47 s on 16 vCPUs (Intel Xeon).", "r²SCAN+rVV10 single point (76 atoms, 60 k-points): 74 s on 16 vCPUs (Intel Xeon).", "Together these used 32 vCPU-minutes."]}}